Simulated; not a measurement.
{"title": "Selective deposition: H₂ [hydrogen] on what MoF₆ [molybdenum hexafluoride] leaves on Cu₂O(100) with 5.6 bridging OH per nm² (a model of copper's native oxide)", "notation": "A star marks what is bound to the surface. Where an atom is called the face's, it may be the fragment's.", "series": [{"series": "Selective deposition: H₂ [hydrogen] on what MoF₆ [molybdenum hexafluoride] leaves on each surface", "what_changes": "the surface"}, {"series": "Selective deposition: H₂ [hydrogen] on what each precursor leaves on Cu₂O(100) with 5.6 bridging OH per nm² (a model of copper's native oxide)", "what_changes": "the precursor"}, {"series": "Selective deposition: each co-reactant on what MoF₆ [molybdenum hexafluoride] leaves on Cu₂O(100) with 5.6 bridging OH per nm² (a model of copper's native oxide)", "what_changes": "the co-reactant"}], "method": {"slab": "The slab was cut from the bulk crystal, with 4 planes of Cu, and an H on each outer O of both sides, so that every Cu is Cu(I) with two bonds. The whole slab was relaxed, and its lower half then held. Three anneals of 1.5 ps from 550 K in r²SCAN+rVV10 found no lower form. It carries the product of the fastest first reaction that was found, O–H* + MoF₆ → O–MoF₅* + HF. For this record DFT relaxed all but the 56 held atoms of the slab's 125 (Cu₆₄MoH₁₅O₄₀F₅), in a periodic cell of 11.96 by 11.96 Å at 90° (1.43 nm²) that is 30 Å high.", "dft": "Plane-wave PAW DFT, with a cutoff of 570 eV (around which the plane waves fade out), the Γ point alone, Gaussian smearing of 0.01 eV and a dipole correction. Each gas is one molecule in a box, at the same cutoff. Structures were converged on r²SCAN+rVV10's own forces, to 0.03 eV/Å unless a doubt says otherwise, by our optimiser, in which a learned potential only chooses the next point. Each energy is then a single point with a search for lower electronic states, magnetic ones included. The values in HSE06-D3(BJ), optB88-vdW and rev-vdW-DF2 are such single points on r²SCAN+rVV10's structures, and not those methods' own minima or saddles. ωB97M-V was run only where r²SCAN+rVV10 gives the slab a gap of over 1.2 eV in all the states concerned.", "search_for_poses": "The bound state is the lowest unreacted one that the searches for reactions met, so only places near the reacting sites were tried.", "search_for_reactions": "The sorts of reaction were chosen by rule, from the molecule's groups and the face's sites. Each was searched with the potential PET-MAD (PET-MAD-S 1.6, learned from r²SCAN without spin), with D3(BJ) added, from many docked starts at a few sites of each kind, by climbing from half-made bonds and by driving them. A second search with a learned potential proposed further paths. DFT followed the likeliest paths of the likeliest sorts, going by their tops and by how firmly their products are held. A product is its own path's, and a lower one may lie at another site. A saddle has a negative curvature in DFT, and was followed down on both sides. No barrier was searched for between the gas, the bound state and a path's own start. A lower path, or another reaction altogether, may exist.", "states": "All of these are r²SCAN+rVV10's, unless a key names another method. An atom's number is its place in the cell, and a bonded neighbour is any atom within about 1.3 times the sum of the covalent radii, which at a saddle can be a mere contact. Energies count from the surface before the step, with any arriving gas far away. An imaginary wavenumber is from DFT's curvature along a direction that the optimiser's model gave, so its size is a lower limit. Atoms' moments are Hirshfeld's. A slab's gap and edges are those of the whole thin slab at its k-points, surface states and underside included, so they aren't the material's own. Where a molecule has no bound empty level, its LUMO is a state of its box. The dipole is the whole cell's, and is positive where its positive end is on top. Lists of vibrations hold the other atoms still, and so can give a smaller imaginary one. Positions are those of the molecule and the atoms that hold it, with the vacuum along +z."}, "known_errors": ["This method's transition states missed our check against measurements: r²SCAN+rVV10 put 18 of 19, mostly of small molecules on silicon and metals, lower against the gas than experiments do, and was off by 0.38 eV on average (76% of their mean size, or 3.7 decades in a rate at 250 °C), and rev-vdW-DF2 by 0.30 eV (59%). A second check judged r²SCAN+rVV10's mean errors by pass marks that we fixed beforehand. Its measurements are mostly of small molecules, and its desorptions mostly of weakly bound ones, near 200 K. The 55 free-energy barriers to desorption from metals were 22% off, mostly too high, which passes, but is no better than guessing one value for all (rev-vdW-DF2 was 30% off, mostly too low, and misses). Without Au and Ag r²SCAN+rVV10's error is 32%, which would miss. The 31 on bare oxides and graphite were 18% off, which passes (rev-vdW-DF2 was 29% off, and misses). The 20 prefactors of desorption were 1.5 decades off, mostly too high, which only just passes, but is no better than guessing one value for all. The 16 free-energy barriers to a first reaction on metals were 26% off, mostly too low, which misses (rev-vdW-DF2 was 26% off, mostly too low, and misses). The 14 free-energy barriers to a layer's decomposition on metals were 51% off, mostly too high, which misses, and is no better than guessing one value for all (rev-vdW-DF2 was 50% off, and misses). The worst was four times too high, in a perfect layer that left its fragments no free site, and 3 more layers gave no value. The 10 chances that a precursor reacts at a collision were 4.2 decades off, too high in 8, which misses, and is no better than guessing one value for all (rev-vdW-DF2 was 4.0 decades off, too high in 8, and misses). About half of those references are our estimates from the dose that saturates a face, whereas the calculation is for its best site. The 12 chances that H₂ or CH₄ reacts at a collision with a metal were 1.6 decades off, too high in 12, which passes (rev-vdW-DF2 was 1.0 decades off, too high in 10, and passes). The 43 full layers' densities were 27% off, which misses. On metals the outcome was right for 42 of 43 molecules that react on heating, and 18 of 27 that leave whole, which misses. Another 5 of its slowest cases hadn't ended. No rate was checked for a precursor of Mo, Ru or Hf, on a native oxide, or for any precursor on a layer.", "In r²SCAN+rVV10, 39 bound states moved by 0.02 eV on average (1% of the binding), and by 0.2 eV at most. The tops of 34 fastest reactions moved by 0.11 eV (11% of the barrier): four were lower by 0.1 to 0.5 eV, and three were higher, the worst by 0.8 and 1.2 eV. Once a slower reaction's top fell by 0.5 eV, which made it the fastest. Both searches share their potentials and their rules for sites, so they can miss the same path.", "Outside the rates, energies are electronic ones, extrapolated to no smearing, with no zero-point, thermal or entropy terms and no spin–orbit coupling. They hold for this slab and coverage, and the slab's size wasn't varied for this case.", "The face is one ideal slab, without steps, defects or impurities other than any that its description names, and it carries one such molecule in each cell.", "These are calculated steps on ideal slabs, and no forecast of whether or where a film grows, even where the methods agree. A rule that we built on such steps called 22 of 50 published cases of selective deposition rightly (44%), where always saying “no selectivity” gets 25."], "doubts": ["A real native oxide is disordered, can have Cu(II) at its top, and has the metal beneath it. This slab has none of those, and no Cu that lacks a bond.", "The fragment is taken as given. By r²SCAN+rVV10 at 250 °C and 10 Pa it forms at 10^4.1 s⁻¹ for each site. That first reaction has doubts of its own.", "Some of these results are doubtful; see the notes after them."], "binding": {"value": {"quantity": "adsorption energy, which is negative where it binds. With its sign turned it's the barrier to desorption, if none lies in the way of adsorption", "eV": {"r²SCAN+rVV10": -0.06, "HSE06-D3(BJ)": -0.09, "optB88-vdW": -0.07, "rev-vdW-DF2": -0.05}, "agreement": "The slab's 4 methods with dispersion agree on the sign, and span 0.04 eV, about a value near zero."}, "held_by": "no bond or hydrogen bond, going by distances", "shortest_distances_Å": {"its H to the face's O": 2.68}, "states": {"the surface alone": {"bonded_neighbours_Å": {"Cu96": "O104 1.82, O75 1.83", "O99": "H114 0.96, Cu91 1.84, Cu83 1.84"}, "bader_charges_e": {"Cu96": 0.62, "O99": -1.16}, "moments_muB": {"cell": 0.0, "Mo120": 0.73, "Cu94": -0.11}, "gap_eV": {"r²SCAN+rVV10": 0.11, "HSE06-D3(BJ)": 0.51}, "band_edges_from_the_vacuum_eV": {"r²SCAN+rVV10": {"highest_filled": -5.51, "lowest_empty": -5.4}, "HSE06-D3(BJ)": {"highest_filled": -6.34, "lowest_empty": -5.82}}, "dipole_e_Å": -1.07}, "the free molecule": {"bonded_neighbours_Å": {"H126": "H127 0.74"}, "bader_charges_e": {"H126": 0.0}, "homo_lumo_gap_eV": {"r²SCAN+rVV10": 10.91, "HSE06-D3(BJ)": 11.49}}, "the bound molecule": {"bonded_neighbours_Å": {"Cu96": "O104 1.82, O75 1.83", "O99": "H114 0.96, Cu91 1.84, Cu83 1.84", "H126": "H127 0.74"}, "bader_charges_e": {"Cu96": 0.62, "O99": -1.16, "H126": -0.01, "sum over the atoms from the gas": 0.0}, "moments_muB": {"cell": 0.0, "Mo120": 0.75}, "gap_eV": {"r²SCAN+rVV10": 0.11, "HSE06-D3(BJ)": 0.52}, "dipole_e_Å": -1.1}}, "vibrations": {"method": "r²SCAN+rVV10, harmonic, with imaginary wavenumbers written as negative", "moving_atoms": "H2", "zero_point_energy_less_the_reactants_eV": 0.05, "wavenumbers_per_cm": [4373, 276, 240, 169, 142, 41]}, "positions_Å": "O75 0.00 -0.01 12.91; Cu83 2.94 1.41 13.89; Cu91 2.94 -1.43 13.88; Cu96 0.01 1.54 13.89; O99 2.78 -0.01 15.05; O104 -0.09 2.99 14.98; H114 3.45 -0.01 15.75; H126 1.08 0.90 16.91; H127 0.97 1.39 17.46"}, "notes_on_the_binding": ["HSE06-D3(BJ)'s values are less sure, since the program warned of the surface alone and the bound molecule (dispersion reference change, gap may close)."], "reactions": [{"sort": "transfer of its hydrogen to the fragment's F", "equation": "MoF₅* + H₂ → MoHF₄* + HF", "reacting_bonds": {"where_the_path's_search_began": "at the grafted Mo, with the molecule's hydrogen going straight to the F", "bonds_to_form": ["H127–F122", "Mo120–H126"], "bonds_to_break": ["H126–H127"], "bonds_free_to_break_or_stay": ["Mo120–F122"]}, "outcome": "One saddle was found on the path. Another proposed path has a saddle 0.20 eV lower in r²SCAN+rVV10, but was passed over, as its product was poorer or its other stages higher or not found. The product has a lower form, which DFT relaxed from another start, and the way to it wasn't calculated. DFT relaxed another start at this site to a minimum with the by-product still adsorbed, and that gives the products on the surface. No way to it was joined.", "doubts": ["Some of these results are doubtful; see the notes after them."], "values": [{"quantity": "barrier, from the bound molecule to the highest saddle", "eV": {"r²SCAN+rVV10": 1.14, "HSE06-D3(BJ)": 1.09, "optB88-vdW": 1.28, "rev-vdW-DF2": 1.28}, "agreement": "The slab's 4 methods with dispersion span 0.19 eV, or 17% of r²SCAN+rVV10's value."}, {"quantity": "energy of the highest saddle, from the reactants apart", "eV": {"r²SCAN+rVV10": 1.08, "HSE06-D3(BJ)": 1.0, "optB88-vdW": 1.21, "rev-vdW-DF2": 1.23}, "agreement": "The slab's 4 methods with dispersion agree on the sign, and span 0.23 eV, or 21% of r²SCAN+rVV10's value."}, {"quantity": "reaction energy with all the products on the surface, from the reactants apart", "eV": {"r²SCAN+rVV10": 0.73, "HSE06-D3(BJ)": 0.78, "optB88-vdW": 0.91, "rev-vdW-DF2": 0.89}, "agreement": "The slab's 4 methods with dispersion agree on the sign, and span 0.18 eV, or 25% of r²SCAN+rVV10's value."}, {"quantity": "reaction energy with the by-product in the gas, from the reactants apart", "eV": {"r²SCAN+rVV10": 1.62, "HSE06-D3(BJ)": 1.37, "optB88-vdW": 1.84, "rev-vdW-DF2": 1.8}, "agreement": "The slab's 4 methods with dispersion agree on the sign, and span 0.47 eV, or 29% of r²SCAN+rVV10's value."}, {"quantity": "the same, with the product in its settled form", "eV": {"r²SCAN+rVV10": 1.11, "HSE06-D3(BJ)": 0.92, "optB88-vdW": 1.3, "rev-vdW-DF2": 1.18}, "agreement": "The slab's 4 methods with dispersion agree on the sign, and span 0.38 eV, or 34% of r²SCAN+rVV10's value."}, {"quantity": "desorption energy of the by-product, which includes the surface's relaxation afterwards, with no barrier searched for", "eV": {"r²SCAN+rVV10": 0.89, "HSE06-D3(BJ)": 0.6, "optB88-vdW": 0.93, "rev-vdW-DF2": 0.91}, "agreement": "The slab's 4 methods with dispersion agree on the sign, and span 0.33 eV, or 37% of r²SCAN+rVV10's value."}], "notes": ["Where two minima follow each other on the path, the saddle between them wasn't located. They can differ in conformation or in bonding.", "HSE06-D3(BJ)'s values are less sure, since the program warned of the surface before the step, the path's start, the path's end, the surface after the step and the products together on the surface (dispersion reference change, gap may close)."], "states": [{"state": "the path's start", "is": "a minimum", "energy_eV": -0.06, "lengths_Å": {"H127–F122": 4.99, "Mo120–H126": 5.18, "H126–H127": 0.74, "Mo120–F122": 2.0}, "bonded_neighbours_Å": {"Mo120": "F124 1.85, F125 1.87, F123 1.93, F121 1.94, F122 2.00, O97 1.86", "F122": "Mo120 2.00", "H126": "H127 0.74", "H127": "H126 0.74"}, "bader_charges_e": {"Mo120": 2.85, "F122": -0.74, "H126": -0.01, "H127": 0.01, "sum over the atoms from the gas": 0.0}, "moments_muB": {"cell": 0.0, "Mo120": 0.75}, "gap_eV": {"r²SCAN+rVV10": 0.11, "HSE06-D3(BJ)": 0.52}, "dipole_e_Å": -1.1}, {"state": "the saddle", "is": "a saddle", "energy_eV": 1.08, "lengths_Å": {"H127–F122": 2.01, "Mo120–H126": 2.56, "H126–H127": 0.76, "Mo120–F122": 3.59}, "angles_deg": {"H126–H127–F122": 172, "Mo120–F122–H127": 46, "H127–H126–Mo120": 86, "F122–Mo120–H126": 50}, "imaginary_wavenumber_per_cm": 139, "bonded_neighbours_Å": {"Mo120": "O97 1.80, F124 1.84, F125 1.87, F123 1.93, F121 1.94", "F122": "Cu88 2.07, Cu94 2.22", "H126": "H127 0.76", "H127": "H126 0.76"}, "bader_charges_e": {"Mo120": 2.71, "F122": -0.79, "H126": -0.06, "H127": 0.07}, "moments_muB": {"cell": 0.0, "Mo120": 0.88, "Cu88": -0.24, "Cu94": -0.12}, "gap_eV": {"r²SCAN+rVV10": 0.13, "HSE06-D3(BJ)": 0.67}, "dipole_e_Å": -0.86}, {"state": "intermediate 1", "is": "a minimum", "energy_eV": 1.0, "lengths_Å": {"H127–F122": 1.66, "Mo120–H126": 2.04, "H126–H127": 0.79, "Mo120–F122": 3.53}}, {"state": "the path's end", "is": "a minimum", "energy_eV": 0.89, "lengths_Å": {"H127–F122": 1.01, "Mo120–H126": 1.79, "H126–H127": 1.22, "Mo120–F122": 3.5}, "bonded_neighbours_Å": {"Mo120": "H126 1.79, F124 1.85, F123 1.94, F121 1.95, F125 1.97, O97 1.85", "F122": "H127 1.01", "H126": "Mo120 1.79", "H127": "F122 1.01"}, "bader_charges_e": {"Mo120": 2.65, "F122": -0.77, "H126": -0.44, "H127": 0.64}, "moments_muB": {"cell": 2.0, "Mo120": 0.89}, "gap_eV": {"r²SCAN+rVV10": 0.1, "HSE06-D3(BJ)": 0.47}, "dipole_e_Å": -1.06}, {"state": "the surface after the step", "is": "a minimum", "lengths_Å": {"Mo120–H126": 1.7}, "bonded_neighbours_Å": {"Mo120": "H126 1.70, O97 1.83, F124 1.85, F123 1.94, F121 1.95, F125 2.22", "H126": "Mo120 1.70"}, "bader_charges_e": {"Mo120": 2.53, "H126": -0.34}, "moments_muB": {"cell": 2.0, "Mo120": 0.91, "Cu90": 0.27}, "gap_eV": {"r²SCAN+rVV10": 0.16, "HSE06-D3(BJ)": 0.81}, "band_edges_from_the_vacuum_eV": {"r²SCAN+rVV10": {"highest_filled": -5.23, "lowest_empty": -5.07}, "HSE06-D3(BJ)": {"highest_filled": -5.85, "lowest_empty": -5.05}}, "dipole_e_Å": -0.85, "other_bonds_since_the_reactants": "Cu85–Cu90 and Cu90–F125 formed"}, {"state": "the leaving gas", "is": "a molecule of HF", "lengths_Å": {"H127–F122": 0.92}, "bonded_neighbours_Å": {"F122": "H127 0.92", "H127": "F122 0.92"}, "bader_charges_e": {"F122": -0.72, "H127": 0.72}, "homo_lumo_gap_eV": {"r²SCAN+rVV10": 9.74, "HSE06-D3(BJ)": 10.74}}, {"state": "the settled product", "bonded_neighbours_Å": {"Mo120": "O97 1.82, H126 1.85, F124 1.88, F121 1.93, F125 1.94, F123 1.97", "H126": "Cu94 1.79, Mo120 1.85"}, "bader_charges_e": {"Mo120": 2.6, "H126": -0.4}, "moments_muB": {"cell": 0.0, "Mo120": -0.79, "Cu94": 0.23}, "gap_eV": {"r²SCAN+rVV10": 0.14, "HSE06-D3(BJ)": 0.73}, "dipole_e_Å": -1.0}, {"state": "the products together on the surface", "bonded_neighbours_Å": {"Mo120": "H126 1.76, O97 1.85, F124 1.85, F125 1.92, F123 1.98, F121 2.01", "F122": "H127 0.99", "H126": "Mo120 1.76", "H127": "F122 0.99"}, "bader_charges_e": {"Mo120": 2.57, "F122": -0.77, "H126": -0.39, "H127": 0.66}, "moments_muB": {"cell": 0.0, "Mo120": 0.86}, "gap_eV": {"r²SCAN+rVV10": 0.11, "HSE06-D3(BJ)": 0.45}, "dipole_e_Å": -1.04}], "vibrations_at_its_top": {"method": "r²SCAN+rVV10, harmonic, with imaginary wavenumbers written as negative", "moving_atoms": "H3F3", "zero_point_energy_less_the_reactants_eV": 0.1, "wavenumbers_per_cm": [4137, 3182, 1071, 879, 833, 626, 531, 509, 439, 303, 262, 235, 211, 178, 151, 124, 116, -113]}, "positions_Å": {"the saddle": "Cu88 -0.12 4.40 13.90; Cu94 0.08 7.43 13.93; O97 2.96 5.94 14.93; Mo120 3.28 6.33 16.66; F121 2.28 7.99 16.55; F122 -0.05 5.80 15.43; F123 4.32 4.73 16.84; F124 2.62 6.09 18.36; F125 4.83 7.36 16.73; H126 1.74 4.30 16.89; H127 1.21 4.73 16.56", "the surface after the step": "O97 2.39 5.91 14.93; Mo120 3.18 6.39 16.51; F121 2.19 8.07 16.51; F123 4.18 4.72 16.45; F124 4.39 7.06 17.74; F125 4.57 7.38 15.09; H126 2.05 5.68 17.56"}, "notes_on_the_results": {"doubts": ["Its rate has the by-product leave before the product takes its settled form. If the two go together, the reaction may last more readily than its rate says, by up to 2.2 decades in r²SCAN+rVV10 at 250 °C.", "H126–H127 parted between intermediate 1 and the path's end, where no saddle was located, so the saddles given are those of other parts of the step.", "By the surface after the step, Cu85–Cu90 formed too. The energies include that.", "The total spin changes between intermediate 1 and the path's end. The crossing between the spin states wasn't calculated, and may lie higher or slow the step."]}}], "rates": {"about": "Rates are by transition-state theory, from each named method's energies on r²SCAN+rVV10's structures, with a value for each temperature. The spread is the range of the methods' logarithms. rev-vdW-DF2 and optB88-vdW are close kin, so their agreement shows little. Gases are ideal, with their translation, rigid rotation, symmetry number and spin. Calculated vibrations are r²SCAN+rVV10's harmonic ones, of the whole molecule and of the surface's light atoms that it engages. A small imaginary one counts as real, and any under 50 cm⁻¹ is raised to that. Every site is taken to cover 0.2 nm², to match the calculated one, to ignore its neighbours and to trap each molecule that strikes it while it's empty. Desorption follows from that by detailed balance. “At once” marks a constant over kT/h, about 10¹³ s⁻¹, where this theory fails and no spread is given. A reaction's rate is how fast an unreacted site is converted for good, if that were its only reaction. A product can fall back until its by-product leaves, or until a further step uses it up, which is assumed to take a second. Only the time that a site spends unreacted is counted, so a rate can exceed that step's. The rate includes the wait for a molecule, so it can't exceed the collisions, and methods that all reach that limit may still differ on the barrier. Tunnelling, other conformers and a weakly bound molecule's free gliding are left out, so the spread isn't the whole error. These are single steps on an ideal face, and not rates of growth.", "celsius": [150, 250, 350, 450], "gas_pressure_Pa": 10, "log10_collisions_with_a_site_per_second": [5.3, 5.2, 5.2, 5.1], "the_whole_molecule": {"vibrations": "calculated", "entropy_of_adsorption_J_per_mol_K_at_250_C_and_1_bar": -68, "desorption": {"log10_prefactor_per_second_at_250_C": 12.6, "log10_rate_constant_per_second": {"r²SCAN+rVV10": [12.9, 12.8, 12.8, 12.7], "rev-vdW-DF2": ["at once", 13.0, 12.9, 12.8], "optB88-vdW": [12.8, 12.7, 12.7, 12.7], "HSE06-D3(BJ)": [12.6, 12.6, 12.6, 12.5], "spread": [null, 0.4, 0.3, 0.3]}}, "log10_share_of_sites_taken_if_it_did_not_react": {"r²SCAN+rVV10": [-7.6, -7.6, -7.6, -7.6], "rev-vdW-DF2": [-7.8, -7.8, -7.7, -7.7], "optB88-vdW": [-7.5, -7.5, -7.5, -7.5], "HSE06-D3(BJ)": [-7.3, -7.4, -7.4, -7.4], "spread": [0.5, 0.4, 0.3, 0.3]}}, "reactions": [{"equation": "MoF₅* + H₂ → MoHF₄* + HF", "vibrations": "calculated", "over_its_transition_state_from_the_bound_molecule": {"log10_prefactor_per_second_at_250_C": 10.8, "arrhenius_activation_energy_eV_at_250_C": {"r²SCAN+rVV10": 1.14, "rev-vdW-DF2": 1.28, "optB88-vdW": 1.28, "HSE06-D3(BJ)": 1.1}, "log10_rate_constant_per_second": {"r²SCAN+rVV10": [-2.8, -0.2, 1.6, 2.8], "rev-vdW-DF2": [-4.5, -1.5, 0.4, 1.9], "optB88-vdW": [-4.5, -1.6, 0.4, 1.8], "HSE06-D3(BJ)": [-2.3, 0.2, 1.9, 3.1], "spread": [2.2, 1.8, 1.5, 1.3]}}, "log10_reverse_rate_constant_per_second": {"r²SCAN+rVV10": [9.4, 10.1, 10.6, 11.0], "rev-vdW-DF2": [9.6, 10.2, 10.7, 11.1], "optB88-vdW": [10.0, 10.6, 11.1, 11.4], "HSE06-D3(BJ)": [10.9, 11.3, 11.6, 11.9], "spread": [1.5, 1.2, 1.0, 0.9]}, "desorption_of_its_by_product": {"log10_prefactor_per_second_at_250_C": 16.0, "arrhenius_activation_energy_eV_at_250_C": {"r²SCAN+rVV10": 0.84, "rev-vdW-DF2": 0.85, "optB88-vdW": 0.88, "HSE06-D3(BJ)": 0.54}, "log10_rate_constant_per_second": {"r²SCAN+rVV10": [6.0, 8.0, 9.2, 10.2], "rev-vdW-DF2": [5.9, 7.8, 9.1, 10.1], "optB88-vdW": [5.6, 7.6, 8.9, 9.9], "HSE06-D3(BJ)": [9.6, 10.8, 11.6, 12.2], "spread": [4.0, 3.2, 2.7, 2.3]}}, "log10_chance_that_a_colliding_molecule_reacts_before_it_leaves": {"r²SCAN+rVV10": [-19.0, -15.2, -12.6, -10.8], "rev-vdW-DF2": [-21.2, -16.9, -14.1, -12.0], "optB88-vdW": [-21.7, -17.3, -14.4, -12.3], "HSE06-D3(BJ)": [-16.1, -12.9, -10.9, -9.5], "spread": [5.6, 4.4, 3.5, 2.8]}, "log10_rate_per_site_per_second": {"r²SCAN+rVV10": [-13.8, -10.0, -7.4, -5.6], "rev-vdW-DF2": [-15.9, -11.7, -8.9, -6.9], "optB88-vdW": [-16.4, -12.1, -9.2, -7.1], "HSE06-D3(BJ)": [-10.9, -7.7, -5.7, -4.4], "spread": [5.5, 4.4, 3.5, 2.7]}}]}, "notes_on_the_results": {"doubts": ["D3's coefficients for Mo switch near these structures, by a step of about 0.11 eV for each such atom, so HSE06-D3(BJ)'s values are less sure."]}, "run_times": ["r²SCAN+rVV10 relaxation, with the learned potential PET-MAD choosing the steps, 8 runs (125 to 127 atoms): 224 to 3,309 s each on 16 vCPUs (AMD EPYC, Intel Xeon).", "r²SCAN+rVV10 single point, with a search for lower electronic states, 12 runs (125 to 127 atoms): 267 to 1,081 s each on 16 vCPUs (AMD EPYC, Intel Xeon).", "r²SCAN+rVV10 relaxation of a molecule in the DFT code, with the learned potential PET-MAD choosing the steps, 2 runs (2 atoms): 11 to 28 s each on 8 vCPUs (AMD EPYC).", "r²SCAN+rVV10 single point of a molecule in the DFT code, with a search for lower electronic states, 2 runs (2 atoms): 14 to 24 s each on 8 vCPUs (AMD EPYC).", "search for the step's paths with the learned potential PET-MAD and D3(BJ) (127 atoms): 1,319 s on 16 vCPUs (Intel Xeon).", "first guesses at the step's saddles with the learned potential PET-MAD and D3(BJ) (127 atoms): 599 s on 16 vCPUs (AMD EPYC).", "searches for saddles and their ends with a learned potential, and not DFT, 3 runs (127 atoms): 31 to 214 s each on one shared H100.", "turning groups about their bonds, with no energies: 2 s on 4 vCPUs (AMD EPYC).", "checks of the proposed structures with the learned potential PET-MAD and D3(BJ) (127 atoms): 665 s on 8 vCPUs (AMD EPYC).", "r²SCAN+rVV10 search for saddles and their ends in the DFT code, with the learned potential PET-MAD choosing the steps (127 atoms): 15,789 s on 32 vCPUs (Intel Xeon).", "anneals by molecular dynamics, and relaxations with a learned potential, and not DFT (125 atoms): 61 s on one shared H100.", "rev-vdW-DF2 single point of a molecule in the DFT code, with a search for lower electronic states, 2 runs (2 atoms): 11 to 15 s each on 8 vCPUs (AMD EPYC).", "optB88-vdW single point of a molecule in the DFT code, with a search for lower electronic states, 2 runs (2 atoms): 9 to 15 s each on 8 vCPUs (AMD EPYC).", "HSE06-D3(BJ) single point of a molecule in the DFT code, with a search for lower electronic states, 2 runs (2 atoms): 13 to 35 s each on 8 vCPUs (AMD EPYC, Intel Xeon).", "rev-vdW-DF2 single point, with a search for lower electronic states, 3 runs (125 to 127 atoms): 161 to 1,701 s each on 16 vCPUs (AMD EPYC, Intel Xeon).", "optB88-vdW single point, with a search for lower electronic states, 3 runs (125 to 127 atoms): 157 to 934 s each on 16 vCPUs (AMD EPYC, Intel Xeon).", "HSE06-D3(BJ) single point, with a search for lower electronic states, 3 runs (125 to 127 atoms): 1,600 to 2,910 s each on 16 vCPUs (AMD EPYC, Intel Xeon).", "rev-vdW-DF2 single points on 4 structures in the DFT code, with a search for lower electronic states (127 atoms): 792 s on 16 vCPUs (AMD EPYC).", "optB88-vdW single points on 4 structures in the DFT code, with a search for lower electronic states (127 atoms): 1,776 s on 16 vCPUs (Intel Xeon).", "HSE06-D3(BJ) single points on 4 structures in the DFT code, with a search for lower electronic states (127 atoms): 7,513 s on 16 vCPUs (AMD EPYC).", "r²SCAN+rVV10 force constants by finite differences in the DFT code, 9 runs (125 to 127 atoms): 694 to 3,692 s each on 16 vCPUs (AMD EPYC, Intel Xeon).", "r²SCAN+rVV10 force constants by finite differences in the DFT code, 2 runs (2 atoms): 23 to 118 s each on 8 vCPUs (AMD EPYC, Intel Xeon)."]}